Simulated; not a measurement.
{"formula": "EuFe4P12", "space_group": "Im-3", "property": "optical response and colour of a metal", "method": {"name": "r²SCAN", "program": "dft", "known_error": "In our tests on 21 metals, its reflectance near 633 nm missed the measured one by 4 percentage points in the median, but by 19 to 28 in copper, TiN and AuAl₂, and in an earlier test by 38 in VN."}, "notes": ["The spectrum is that of independent particles, without local fields or spin–orbit coupling. The free electrons' damping isn't calculated, but taken as 0.1 eV. The transitions between bands are smeared by 0.1 eV, and their lifetimes, which would smooth peaks and dips, are left out.", "A reflectance is a flat surface's at normal incidence, and the colour is that of its mirror reflection in daylight. They and ε are means over polarisations. The film is free-standing and has that mean ε, and the sunlight is AM1.5G. The sphere is far smaller than the wavelength, and a value for a range is a mean over photon energy.", "These are the figures of the magnetic order that is given, and can change much with that order. The plasma energy and colour can be far off if the moments are false. r²SCAN misplaces the f levels of Eu, so the transitions from or to them are unreliable.", "The lowest plasmon is taken as the first energy at which ε₁ rises through zero with an ε₂ under 2, or under 5 if that zero is sharp. The strongest peak of energy loss can lie far higher. Over 8 eV ε₁ often grazes zero, so the plasmon can be many eV wide, and another zero could have counted. Its energy hasn't been tested against measurement.", "The remaining notes are on the crystal's structure and ground state.", "r²SCAN puts Eu's filled 4f levels too high, which narrows the gap of a compound of divalent Eu or closes it, and its volume can be 5% too small.", "r²SCAN can give a metal moments that are too large, or that the real one lacks, and can choose the wrong order."], "values": {"unscreened_plasma_energy_of_free_electrons_eV": 1.37, "lowest_plasmon_eV": 20.28, "interband_onset_eV": null, "reflectance_percent": {"450 nm": 47, "550 nm": 44, "633 nm": 42, "650 nm": 42}, "permittivity_at_633_nm": {"ε1": 20, "ε2": 7.8}, "interband_ε2": {"0.5 eV": 16, "0.75 eV": 12, "1 eV": 9.7, "1.25 eV": 4.4, "1.5 eV": 3.0, "2 eV": 7.8, "3 eV": 18, "5 eV": 19}, "colour_CIELAB": {"L*": 72, "a*": -1, "b*": -3, "C*": 3}, "sunlight_absorbed_by_an_opaque_piece_percent": 58, "daylight_through_a_10_nm_film_percent": 30, "absorption_of_a_small_sphere_in_water_um2_per_um3": {"400 to 700 nm": 4.0, "700 to 1350 nm": 2.0}, "mean_interband_ε2_from_800_to_2500_nm": 8.9}, "structure": {"cell": {"a": 7.79}, "sites": [["Eu", "2a", 0, 0, 0], ["Fe", "8c", 0.25, 0.25, 0.25], ["P", "24g", 0, 0.1496, 0.3527]], "relaxed_in": "r²SCAN", "starting_structure": "a calculated one from the Materials Project"}, "ground_state": {"method": "r²SCAN", "program": "dft", "energy_above_hull_meV_per_atom": 0, "magnetic_order": "ferrimagnetic"}, "notes_on_the_results": {"notes": ["The mean ε₁ first rises through zero at 0.25 eV, but with an ε₂ of 23 that is too damped to count as a plasmon. The lowest zero that is sharp, or has little loss, is the plasmon at 20.28 eV.", "Up to 8 eV, the mean ε₂ of the transitions between bands has local peaks of 17 at 0.6 eV and 24 at 4.2 eV. It is already over 1 at 0.3 eV, the lowest energy that is looked at, so no onset is given. A clear window, in which it stays under 1 just above the plasmon, is looked for only where the plasmon lies under 5 eV.", "Between 0.5 and 5 eV, a small sphere of it in water absorbs with its most prominent peak at 1.08 eV, where its cross-section for each volume is 3.2 μm² per μm³ and ε is 12 + 8.4i. By 5 eV that cross-section has risen further, to 28. The sphere's plasmon needs ε₁ near −3.5 and a small ε₂."]}, "run_times": {"this_property": ["r²SCAN single point with independent-particle optics (17 atoms, 8×8×8 k-mesh, 106 empty bands, spin-polarised): 6.0 min on 16 vCPUs (AMD EPYC)."]}}